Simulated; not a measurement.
{"formula": "Be2GeO4", "space_group": "R-3", "property": "electric field gradients and quadrupole couplings", "method": {"name": "r²SCAN", "program": "dft", "known_error": "In our tests on 74 crystals, 83 quadrupole couplings of various elements lay typically 10% from the measured ones, and within 25% four times in five, though small ones can be far off."}, "notes": ["The gradients are for atoms at rest. Vzz is the tensor's principal value of largest size. A coupling is the size of eQVzz/h, for the isotope's tabulated quadrupole moment Q (Stone, IAEA, INDC(NDS)-0833, 2021). A site's number counts its element's sites in the structure's order.", "The remaining notes are on the crystal's structure and ground state.", "The gap in r²SCAN is typically 20 to 30% too narrow, by our tests."], "caution": "Some of these results are doubtful; see the notes after them.", "values": {"sites": {"Be1": {"Vzz_1e21_V_per_m2": -0.067, "asymmetry": 0.27, "isotope": "9Be", "quadrupole_coupling_size_MHz": 0.086, "highest_NQR_line_MHz": 0.044}, "Be2": {"Vzz_1e21_V_per_m2": 0.122, "asymmetry": 0.62, "isotope": "9Be", "quadrupole_coupling_size_MHz": 0.156, "highest_NQR_line_MHz": 0.083}, "Ge": {"Vzz_1e21_V_per_m2": 2.6, "asymmetry": 0.55, "isotope": "73Ge", "quadrupole_coupling_size_MHz": 12.3, "highest_NQR_line_MHz": 2.0}, "O1": {"Vzz_1e21_V_per_m2": 9.41, "asymmetry": 0.92, "Vzz_axis": "at right angles to c (towards a neighbouring Ge)", "isotope": "17O", "quadrupole_coupling_size_MHz": 5.83, "highest_NQR_line_MHz": 1.56}, "O2": {"Vzz_1e21_V_per_m2": 8.65, "asymmetry": 0.88, "Vzz_axis": "at right angles to c (towards a neighbouring Ge)", "isotope": "17O", "quadrupole_coupling_size_MHz": 5.36, "highest_NQR_line_MHz": 1.44}, "O3": {"Vzz_1e21_V_per_m2": 9.35, "asymmetry": 0.9, "Vzz_axis": "towards a neighbouring Ge", "isotope": "17O", "quadrupole_coupling_size_MHz": 5.79, "highest_NQR_line_MHz": 1.56}, "O4": {"Vzz_1e21_V_per_m2": 9.3, "asymmetry": 0.85, "Vzz_axis": "towards a neighbouring Ge", "isotope": "17O", "quadrupole_coupling_size_MHz": 5.75, "highest_NQR_line_MHz": 1.56}}}, "structure": {"cell": {"a": 12.751, "c": 8.436}, "sites": [["Be", "18f", 0.0146, 0.2086, 0.4156], ["Be", "18f", 0.02, 0.2138, 0.085], ["Ge", "18f", 0.0182, 0.2129, 0.7502], ["O", "18f", 0.0021, 0.6612, 0.2499], ["O", "18f", 0.0811, 0.2059, 0.25], ["O", "18f", 0.0897, 0.2098, 0.5746], ["O", "18f", 0.0946, 0.2136, 0.9247]], "relaxed_in": "r²SCAN", "starting_structure": "a calculated one from the Materials Project"}, "ground_state": {"method": "r²SCAN", "program": "dft", "energy_above_hull_meV_per_atom": 0, "magnetic_order": "none"}, "notes_on_the_results": {"notes": ["By Löwdin's projections, O1's p orbital along the axis of Vzz holds 1.54 electrons, and the two across it 1.75 each on average; O3's p orbital along the axis of Vzz holds 1.53 electrons, and the two across it 1.75 each on average; O4's p orbital along the axis of Vzz holds 1.53 electrons, and the two across it 1.75 each on average. These counts move charge from anions to cations, so they compare only between sites with like neighbours, and to about 0.03 electron. In our tests such counts followed large changes of a gradient, but not always those of about 10%.", "Where the asymmetry is near 1, Vzz's sign and axis say little."]}, "run_times": {"this_property": ["r²SCAN single point with electric field gradients (42 atoms, 5×5×5 k-mesh): 11 s on 16 vCPUs (Intel Xeon).", "r²SCAN single point (42 atoms, 5×5×5 k-mesh): 18 s on 16 vCPUs (Intel Xeon).", "Together these used 7.7 vCPU-minutes."]}}